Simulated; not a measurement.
{"formula": "Ho2Pt", "space_group": "Pnma", "property": "electric field gradients and quadrupole couplings", "method": {"name": "r²SCAN", "program": "our DFT code", "known_error": "These runs use's own PAW data, which differ from the ground state's."}, "notes": ["The gradients are for atoms at rest. Vzz is the tensor's principal value of largest size. A site's number counts its element's sites in the structure's order.", "Spin–orbit coupling is left out, which can move the gradients at and beside Pt. In our tests it moved some heavy elements' by next to nothing, and Bi's in Bi₂Se₃ by over half.", "We haven't compared a gradient at Pt with measurement, so the known error doesn't cover it.", "In our tests on five metals of lanthanides with 4f in the core, each relaxed in both codes, our DFT code's and VASP's gradients at atoms other than the lanthanide and Pt differed by up to a quarter, and small ones and their asymmetries by more.", "The remaining notes are on the crystal's structure and ground state.", "Ho is calculated as trivalent, with its 4f electrons held in the core, so their moment and levels are left out. Its PAW file is pslibrary's, regenerated with an added f projector that was set by agreement with VASP.", "The ground state's values with spin–orbit coupling are our DFT code's without it, plus the changes that VASP finds in r²SCAN, since our DFT code can't add it with our PAW files that hold 4f electrons in the core."], "structure": {"cell": {"a": 7.062, "b": 4.743, "c": 8.697}, "sites": [["Ho", "4c", 0.0084, 0.25, 0.1673], ["Ho", "4c", 0.1436, 0.25, 0.5817], ["Pt", "4c", 0.2412, 0.25, 0.9085]], "relaxed_in": "r²SCAN", "starting_structure": "a calculated one from the Materials Project"}, "values": {"sites": {"Ho1": {"Vzz_1e21_V_per_m2": null}, "Ho2": {"Vzz_1e21_V_per_m2": null}, "Pt": {"Vzz_1e21_V_per_m2": 15.7, "asymmetry": 0.47, "Vzz_axis": "at 26° to its shortest bond (to Ho)"}}}, "ground_state": {"method": "r²SCAN", "program": "our DFT code", "energy_above_hull_meV_per_atom": null, "magnetic_order_without_4f_moments": "none"}, "notes_on_the_results": {"notes": ["In 10²¹ V/m², Vzz comes out as +4.7 (asymmetry 0.31) at Ho1 and −7.09 (asymmetry 0.35) at Ho2. That isn't given as a value, since the 4f electrons are frozen as a round shell, which leaves out their own gradient.", "By Löwdin's projections in our DFT code, Pt's d orbitals hold 8.93 electrons, and dxy + dx²−y² − (dxz + dyz)/2 − dz² is −0.01, with z along the axis of Vzz. These counts move charge from anions to cations, so they compare only between sites with like neighbours, and to about 0.03 electron. A positive imbalance makes Vzz more positive, but uneven p orbitals, which aren't counted, often outweigh it.", "The gradient at Pt is what is left of large parts that cancel.", "The remaining notes are on the crystal's structure and ground state.", "We don't give the energy above the hull, which is in doubt."]}, "run_times": {"this_property": ["Our DFT code, r²SCAN single point with electric field gradients (12 atoms, 660 k-points): 97 s on 4 vCPUs (Intel Xeon).", "Our DFT code, r²SCAN single point with electric field gradients on a coarser k-mesh as a check (12 atoms, 280 k-points): 89 s on 4 vCPUs (Intel Xeon).", "Our DFT code, r²SCAN single point (12 atoms, 280 k-points): 46 s on 4 vCPUs (AMD EPYC).", "Together these used 15 vCPU-minutes."]}}